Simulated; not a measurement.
{"what": "The least recoil energy that knocks Hf off a surface, as in sputtering and in the ion step of plasma atomic layer etching", "surface": "fluorinated monoclinic HfO₂(001), with 7.6 bridging F per nm²", "kick": "It's given to the Hf atom, 50° from the outward normal, towards one azimuth that was drawn at random from those with no atom straight ahead.", "series": "Other records change the material, its ending, the modifier, its coverage, the kicked atoms or the angle.", "method": "Born–Oppenheimer molecular dynamics in plane-wave PAW DFT, with r²SCAN in VASP, a cutoff of 400 eV and no dipole correction. It has Γ alone, Gaussian smearing of 0.08 eV, whose free energy it follows, and the PAW files F, Hf_pv and O.", "search": "The kicked atoms are given one common velocity, and the rest start still, at 0 K. Velocity Verlet moves them on VASP's forces, with no thermostat and a time step that keeps each move under about 0.1 Å. As bonds stretch, the electrons are solved again from spin-polarised starts, and a lower state is taken. A trial near the threshold then goes back to about where that state became the lower. The energy that it still gains is added to the outward motion of the kicked atoms and their ligands. A trial ends once the leading atom has turned back, or has come clear, with whatever it carries, by 2.5 Å more than the covalent radii's sum and at least 4 Å, or by 0.8 Å less once it's over the whole slab and pulled by under 0.2 eV/Å. One that does neither in 1.6 ps or 700 steps, or that nears the slab's next image, counts as not leaving. One that is clear counts as leaving if it has energy to spare. That is its kinetic energy along the normal, less the binding that remains and the numerical drift of the total energy, of which a hot molecule, or one with atoms that weren't kicked, is charged only its rise's share. The binding comes from the slab and the fragment calculated apart, each neutral and as it stands. Kicks are tried until one that takes it off and one that doesn't lie within 6%. That assumes that a stronger kick never does less, which can fail where the atom runs into others or can take them with it. Where that seemed likely, a weaker kick was tried too.", "limits": "This is one site and one direction, and counts only the first flight. What leaves is taken to be neutral, and the electrons stay in their lowest state that was found. Their total spin is free to change, which a real flight may be too quick for, and would then cost more. There are no vibrations, which would spread the threshold, and no spin–orbit coupling, which would lower it for a heavy open-shell atom. It isn't the ion energy at which sputtering begins, since an ion passes on only part of its energy, and that has to be turned outwards.", "check_against_measurements": "Three thresholds in r²SCAN were checked against electron-beam damage. A threshold's largest part is the energy to free an atom, which was checked by 24 elements' cohesive energies, without zero-point or spin–orbit terms. In r²SCAN those are a mean of 0.36 eV (6%) off, and the differences between elements 0.51 eV (25%), of which 94% have the right sign. The three thresholds meet the marks that were set beforehand, and those differences miss theirs, of 20%. Neither check has a surface of this sort, so it's unchecked.", "slab": "Hf₃₂F₁₆O₅₆, over 106 Å². The slab was cut from the bulk crystal, with 4 trilayers, of which the lowest is held. Water was split on it, at places that were sought with the learned potential PET-MAD and ranked in r²SCAN+rVV10, and each OH was then replaced by F. Its back has the same ending, which is held too. A form in which half of the F have changed places with O is lower by about 0.01 eV for each F. A search found a rearranged form of the unmodified surface that r²SCAN+rVV10 puts 0.20 eV a cell lower, which wasn't used. Its lattice is r²SCAN+rVV10's, from our DFT code. Its free atoms were relaxed in r²SCAN in VASP, to a largest force of 0.04 eV/Å.", "threshold_in_r²SCAN": {"eV": 34.6, "between_eV": [34.34, 36.23], "found": "where the spare energy vanishes, by interpolation", "the_Hf_leaves_just_above_it_as": "HfO₂", "note": "After a kick of 34.34 eV, HfO₂ comes clear, but too slowly along the normal to get away. It then still has 7.5 eV of sideways motion, and wasn't followed further, so it might bounce off, and a kick under this threshold remove it in the end."}, "the_kicked_atoms": {"about": "In r²SCAN, before the kick. Bonds are judged by distance, up to 1.25 times the covalent radii's sum, but none is counted between a compound's cations, and only one for an H on a non-metal. Bader's charges scatter by about 0.1 e between like atoms.", "kicked_mass_Da": 178.5, "depth_of_the_Hf_under_the_highest_atom_Å": 1.13, "bonds_to_the_rest_Å": {"Hf–O": [1.92, 2.03, 2.1, 2.15], "Hf–F": [2.08, 2.12]}, "in_the_way": "Going straight, a kicked Hf would pass 2.72 Å from Hf 85. They're 3.95 Å apart at rest, and their covalent radii sum to 3.50. So it probably has to squeeze past, and the threshold may not be a measure of its bonds alone.", "Bader_charges_e": {"the_kicked_Hf": 2.63, "mean_of_the_atoms_that_hold_it": {"F": -0.74, "O": -1.28}}, "the_slab's_gap_on_these_k_points_eV": 4.82}, "frozen_removal_energy": {"about": "The energy to take the kicked atoms far away with every atom frozen, theirs and the slab's, as single points on the r²SCAN structure. The slab and the free atoms are each neutral, and each the lowest that a few starting spins led to. The other methods start from r²SCAN's electronic states, and only rVV10 has long-range dispersion. Nothing relaxes, so it's more than a desorption energy.", "eV": {"r²SCAN": 25.41, "r²SCAN+rVV10": 25.73, "PBEsol": 25.34, "RPBE": 22.88, "HSE06": 25.63}, "the_methods": "agree that it costs energy", "spread_eV": 2.85, "spread_%_of_r²SCAN's": 11.2, "moments_in_r²SCAN_μB": {"free Hf": 2, "the slab that is left": 4.0}}, "trials_in_r²SCAN": [{"kick_eV": 31.98, "outcome": "the Hf turned back, while still moving fast sideways", "after_fs": 577, "steps_calculated": 396, "highest_rise_Å": 4.86, "drift_of_the_total_energy_%_of_the_kick": 4.6}, {"kick_eV": 34.34, "outcome": "HfO₂ comes clear, but would fall back", "after_fs": 390, "steps_calculated": 266, "highest_rise_Å": 5.01, "kinetic_energy_along_the_normal_eV": 0.12, "binding_that_remains_eV": 0.13, "spare_eV": -0.22, "drift_of_the_total_energy_%_of_the_kick": 2.9}, {"kick_eV": 36.23, "outcome": "HfO₂ leaves", "after_fs": 218, "steps_calculated": 155, "highest_rise_Å": 4.85, "kinetic_energy_along_the_normal_eV": 1.57, "binding_that_remains_eV": 0.0, "spare_eV": 1.34, "drift_of_the_total_energy_%_of_the_kick": 1.8}, {"kick_eV": 41.04, "outcome": "HfO₂ leaves", "after_fs": 183, "steps_calculated": 142, "highest_rise_Å": 4.96, "kinetic_energy_along_the_normal_eV": 4.07, "binding_that_remains_eV": -0.14, "spare_eV": 3.99, "drift_of_the_total_energy_%_of_the_kick": 1.4}, {"kick_eV": 55.8, "outcome": "HfO₂ leaves", "after_fs": 150, "steps_calculated": 138, "highest_rise_Å": 5.47, "kinetic_energy_along_the_normal_eV": 9.85, "binding_that_remains_eV": 0.24, "spare_eV": 9.39, "drift_of_the_total_energy_%_of_the_kick": 0.9}], "the_slowest_flight_that_left": {"about": "In r²SCAN, after the kick of 36.23 eV. The rise, the kinetic energy and the pull are along the normal, for the centre of mass of the kicked atoms with any ligands that hung on them, less any that have broken away. Their moment is that within the PAW spheres, which hold only part of it.", "columns": ["fs", "rise_Å", "kinetic_energy_eV", "the_cell's_potential_energy_eV", "pull_back_eV_per_Å", "moment_μB"], "rows": [[13.06, 0.52, 14.46, 3.54, -0.21, 0.0], [25.58, 1.01, 13.94, 6.29, 2.86, 0.0], [39.04, 1.52, 11.7, 7.27, 5.37, 0.0], [53.55, 2.01, 9.7, 12.5, 4.03, 0.0], [71.32, 2.53, 6.31, 14.8, 6.7, 0.0], [92.56, 3.02, 3.88, 16.89, 3.24, 0.0], [117.59, 3.5, 2.74, 15.92, 6.68, 0.0], [152.63, 4.0, 1.7, 17.75, 4.34, 0.0], [193.41, 4.51, 1.9, 17.77, -0.1, 0.0]], "hardest_pull_eV_per_Å": 7.52, "at_a_rise_of_Å": 2.36, "as_HfO₂_comes_clear": {"angle_from_the_normal_deg": 67, "kinetic_energy_of_its_sideways_motion_eV": 8.63, "kinetic_energy_of_its_rotation_and_vibration_eV": 2.41, "kinetic_energy_of_the_slab_eV": 4.69, "largest_move_of_an_atom_of_the_slab_Å": 1.64}}, "least_energy_of_a_particle_that_could_give_the_kick": {"about": "By the kinematics of one elastic head-on collision, from the r²SCAN threshold. They hold only for one direct hit from behind the atom, as by an electron that has crossed a thin foil, and aren't thresholds for a plasma's ions.", "an_ion_eV": {"He": 403.0, "Ne": 94.8, "Ar": 57.9, "Kr": 39.8, "Xe": 35.4}, "an_electron_keV": 1260.0}, "tests_of_the_method": {"The frozen removal energy in r²SCAN on a shifted 2×2 mesh": {"eV": 25.47, "difference_eV": 0.07, "difference_%": 0.3}}, "structure": {"about": "In Å, with atoms counted from 0.", "cell": [[10.179, 0.0, 0.0], [0.0, 10.368, 0.0], [0.0, 0.0, 24.4]], "symbols": ["F", "F", "F", "F", "O", "O", "O", "O", "F", "F", "F", "F", "Hf", "Hf", "Hf", "Hf", "Hf", "Hf", "Hf", "Hf", "O", "O", "O", "O", "O", "O", "O", "O", "O", "O", "O", "O", "O", "O", "O", "O", "Hf", "Hf", "Hf", "Hf", "Hf", "Hf", "Hf", "Hf", "O", "O", "O", "O", "O", "O", "O", "O", "O", "O", "O", "O", "O", "O", "O", "O", "Hf", "Hf", "Hf", "Hf", "Hf", "Hf", "Hf", "Hf", "O", "O", "O", "O", "O", "O", "O", "O", "O", "O", "O", "O", "O", "O", "O", "O", "Hf", "Hf", "Hf", "Hf", "Hf", "Hf", "Hf", "Hf", "F", "F", "F", "F", "O", "O", "O", "O", "F", "F", "F", "F"], "positions": [[4.031, 1.17, 2.0], [4.032, 6.354, 2.0], [9.121, 1.17, 2.0], [9.121, 6.354, 2.0], [4.256, 8.927, 2.235], [9.346, 8.927, 2.235], [4.256, 3.742, 2.235], [9.346, 3.743, 2.235], [6.488, 6.151, 2.609], [6.487, 0.966, 2.609], [1.398, 0.966, 2.609], [1.398, 6.151, 2.609], [8.123, 10.096, 3.149], [8.124, 4.912, 3.149], [3.034, 10.096, 3.149], [3.034, 4.912, 3.149], [0.0, 7.572, 3.374], [0.001, 2.387, 3.374], [5.09, 7.572, 3.374], [5.09, 2.387, 3.374], [6.765, 3.53, 3.748], [1.676, 8.714, 3.748], [1.676, 3.53, 3.748], [6.765, 8.714, 3.748], [8.695, 6.424, 4.466], [3.606, 1.24, 4.466], [8.695, 1.24, 4.466], [3.606, 6.424, 4.466], [9.116, 9.081, 4.772], [4.026, 9.08, 4.772], [9.116, 3.896, 4.772], [4.026, 3.896, 4.772], [5.937, 6.788, 5.261], [5.937, 1.603, 5.261], [0.847, 6.788, 5.261], [0.847, 1.603, 5.261], [2.455, 2.775, 5.661], [2.455, 7.959, 5.66], [7.545, 2.775, 5.66], [7.545, 7.959, 5.66], [9.798, 5.414, 6.113], [9.798, 0.23, 6.113], [4.709, 5.414, 6.113], [4.709, 0.23, 6.113], [1.268, 4.217, 6.449], [6.357, 4.217, 6.449], [1.268, 9.401, 6.449], [6.357, 9.401, 6.449], [8.232, 6.509, 7.042], [8.232, 1.325, 7.043], [3.143, 6.509, 7.043], [3.143, 1.325, 7.043], [3.614, 3.846, 7.347], [3.614, 9.03, 7.347], [8.704, 3.846, 7.347], [8.704, 9.03, 7.347], [0.397, 0.952, 7.949], [5.487, 0.952, 7.949], [5.487, 6.136, 7.949], [0.397, 6.136, 7.949], [2.049, 4.94, 8.28], [2.049, 10.124, 8.28], [7.139, 4.939, 8.28], [7.139, 10.124, 8.28], [9.386, 7.585, 8.732], [9.386, 2.401, 8.732], [4.297, 7.585, 8.732], [4.297, 2.401, 8.732], [0.824, 8.743, 9.12], [0.824, 3.559, 9.12], [5.914, 8.743, 9.12], [5.913, 3.559, 9.12], [2.722, 6.458, 9.623], [7.812, 6.458, 9.623], [2.722, 1.273, 9.623], [7.812, 1.274, 9.623], [3.157, 9.112, 9.92], [8.246, 3.928, 9.92], [3.157, 3.928, 9.92], [8.246, 9.112, 9.92], [5.063, 1.662, 10.661], [10.152, 1.663, 10.661], [10.153, 6.847, 10.661], [5.063, 6.847, 10.661], [6.748, 7.967, 11.01], [6.748, 2.783, 11.01], [1.659, 7.967, 11.01], [1.658, 2.783, 11.01], [3.708, 0.272, 11.246], [3.708, 5.456, 11.246], [8.798, 0.272, 11.246], [8.797, 5.456, 11.246], [0.27, 4.223, 11.743], [5.36, 9.408, 11.744], [0.27, 9.407, 11.743], [5.36, 4.223, 11.743], [2.487, 6.626, 12.159], [7.577, 6.626, 12.158], [2.487, 1.442, 12.158], [7.577, 1.441, 12.158], [7.804, 9.194, 12.373], [7.804, 4.01, 12.373], [2.715, 9.194, 12.372], [2.714, 4.01, 12.373]], "held_atoms": [0, 1, 2, 3, 4, 5, 6, 7, 8, 9, 10, 11, 12, 13, 14, 15, 16, 17, 18, 19, 20, 21, 22, 23, 24, 25, 26, 27], "kicked_atoms": [88], "direction_of_the_kick": [0.62, 0.45, 0.643], "moves_of_over_0.2_Å_by_the_end_of_the_trial_at_36.23_eV": {"O 55": [0.0, 0.15, 0.37], "O 56": [-0.03, 0.01, 0.25], "O 59": [0.1, 0.14, -0.1], "Hf 62": [0.2, 0.27, -0.05], "Hf 63": [-0.01, 0.04, 0.22], "Hf 64": [0.21, 0.18, 0.05], "Hf 67": [0.13, 0.12, 0.22], "O 68": [0.11, 0.15, 0.15], "O 70": [0.17, -0.05, 0.2], "O 71": [-0.12, 0.35, 0.23], "O 73": [0.1, 0.26, 0.01], "O 74": [-0.09, 0.15, 0.12], "O 75": [-0.15, 0.19, 0.33], "O 77": [-0.03, 0.28, 0.01], "O 79": [0.12, 0.04, 0.49], "O 81": [-0.19, 0.28, 0.21], "O 82": [0.1, 0.22, 0.09], "Hf 85": [-0.22, 0.34, 0.01], "Hf 86": [0.26, 0.3, 0.16], "Hf 87": [-0.09, 0.0, -0.28], "Hf 88": [5.83, 3.54, 4.85], "Hf 90": [0.14, -0.04, 0.33], "Hf 91": [0.15, 0.17, -0.08], "F 92": [0.22, 0.35, 0.01], "F 93": [0.56, 0.39, 0.18], "F 94": [0.5, 0.65, -0.12], "F 95": [-0.02, -0.1, 0.25], "O 97": [0.19, 0.09, 0.15], "O 98": [8.86, 1.84, 3.1], "O 99": [0.86, 1.32, 4.9], "F 100": [0.69, 1.07, 1.04], "F 101": [0.25, -0.86, 0.02], "F 102": [0.11, 0.11, 0.44], "F 103": [-0.15, -0.84, -0.01]}}, "run_times": ["r²SCAN relaxation in VASP (104 atoms): 489 s on 32 vCPUs (AMD EPYC).", "single point in VASP (r²SCAN), 8 runs (101 to 104 atoms): 113 to 1,040 s each on 32 vCPUs (AMD EPYC, Intel Xeon).", "single points of a free atom or molecule in VASP, in several spin states (r²SCAN), 5 runs (1 to 3 atoms): 127 to 712 s each on 16 vCPUs (AMD EPYC, Intel Xeon).", "a leg of a r²SCAN trajectory in VASP, 14 runs (104 atoms): 853 to 4,971 s each on 32 vCPUs (AMD EPYC, Intel Xeon).", "single points in VASP (r²SCAN, r²SCAN+rVV10, PBEsol, RPBE), 2 runs (103 to 104 atoms): 178 to 1,083 s each on 32 vCPUs (AMD EPYC).", "single points of a free atom or molecule in VASP, in several spin states (r²SCAN, r²SCAN+rVV10, PBEsol, RPBE) (1 atoms): 642 s on 16 vCPUs (AMD EPYC).", "r²SCAN single point in VASP, with Bader's charges by critic2 (104 atoms): 116 s on 32 vCPUs (AMD EPYC).", "single points in VASP (r²SCAN, HSE06), 2 runs (103 to 104 atoms): 668 to 2,478 s each on 32 vCPUs (AMD EPYC, Intel Xeon).", "single points of a free atom or molecule in VASP, in several spin states (r²SCAN, HSE06) (1 atoms): 798 s on 16 vCPUs (Intel Xeon)."]}